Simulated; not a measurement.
{"formula": "YbSe", "space_group": "Fm-3m", "property": "relaxed structure and ground state", "method": {"name": "SCAN", "program": "VASP 6.6.1", "in_general": "The crystal is relaxed with density functional theory in VASP, a plane-wave PAW code, using SCAN, a meta-GGA functional, with spin. DFT starts from a learned potential's guess (PET-MAD or PET-OMat) where that lies near the starting structure, and from the starting structure too where the guess goes far. A few collinear magnetic orders are tried wherever a moment survives, and the relaxation keeps the starting symmetry unless such an order lowers it. All this is at 0 K, for perfectly ordered crystals, without zero-point energy, spin–orbit coupling, a Hubbard U or long-range dispersion forces. VASP gives the energies, forces and stresses, and our own optimiser moves the atoms and the cell, with the stress corrected for the finite cutoff."}, "caution": "Some of these results are doubtful; see the notes after them.", "values": {"volume_Å3_per_atom": 24.16, "density_g_per_cm3": 8.66, "formation_energy_eV_per_atom": -2.173, "band_gap_eV": 0.0, "magnetic_order": "none"}, "structure": {"cell": {"a": 5.782}, "sites": [["Yb", "4a", 0, 0, 0], ["Se", "4b", 0.5, 0.5, 0.5]], "relaxed_in": "SCAN", "starting_structure": "a measured one from the Crystallography Open Database", "before_relaxation": {"space_group": "Fm-3m", "cell": {"a": 5.867}, "sites": [["Yb", "4a", 0, 0, 0], ["Se", "4b", 0.5, 0.5, 0.5]]}}, "measured": ["Measured at an unlisted temperature: a = 5.867 Å (Wyckoff, Crystal Structures, volume 1, 1963; COD 9008774). The relaxed volume is 4.3% smaller."], "notes_on_the_results": {"notes": ["Relaxed YbSe: space group Fm-3m, 2 atoms in the primitive cell, 24.16 Å³ per atom, 8.66 g/cm³", "Neighbours: Yb has 6 Se at 2.89 Å [YbSe₆ octahedron]. Se has 6 Yb at 2.89 Å.", "Formation energy: −2.173 eV per atom, from fcc Yb (space group Fm-3m) and trigonal Se (space group P3_121).", "Magnetism: no moments. No lower state came from starting with parallel spins.", "Band gap (SCAN): none, as the valence and conduction bands overlap, by at least 0.16 eV. The density of states at the Fermi level, averaged over about 0.1 eV, is 0.45 per eV per atom. But SCAN puts ytterbium's filled 4f states too high, which often closes a gap. The electrons here nearly fill whole bands, so the real crystal may well be a semiconductor."], "on_the_method": {"caveats": ["The density of states at the Fermi level, averaged over about 0.1 eV, is 0.45 per eV per atom. But SCAN puts ytterbium's filled 4f states too high, which often closes a gap."]}}, "run_times": {"this_calculation": ["VASP, SCAN single point, 3 runs (2 atoms, light settings): from 31 s (9×9×9 k-mesh) to 50 s (9×9×9 k-mesh, spin-polarised) on 4 vCPUs, summing to 1.9 min.", "The learned potential PET-OMat, finite-difference Hessian to precondition DFT's relaxation, 2 runs (2 atoms): 7 to 9 s each on 4 vCPUs (AMD EPYC).", "VASP, SCAN relaxation, 2 runs (2 atoms): 4.0 min (13×13×13 k-mesh, 3 steps) and 5.2 min (1,024 k-points, 5 steps) on 4 vCPUs (Intel Xeon).", "VASP, SCAN single point with band energies (2 atoms, 1,024 k-points, bands at 96 k-points): 60 s on 4 vCPUs (Intel Xeon).", "Together these used 50 vCPU-minutes."]}}